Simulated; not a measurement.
{"formula": "MgB4O7", "space_group": "Cmcm", "property": "refractive index and optical absorption", "method": {"name": "r²SCAN by independent particles, moved to HSE06's gap, without excitons, local fields, phonons or spin–orbit coupling", "program": "dft", "known_error": "In our tests on 54 crystals with direct gaps over 1.2 eV, it missed the refractive index measured below the gap by 3% on average, while Abbe numbers were about a quarter too high, and absorption near the edge was often only half the measured."}, "notes": ["The onsets share the error of HSE06's gap. In our tests on 19 crystals other than halides to which it gave over 6 eV, HSE06 missed the measured gap, mostly an edge of absorption, by 0.65 eV on average, and was usually too narrow.", "The remaining notes are on the crystal's structure and ground state.", "The gap in r²SCAN is typically 20 to 30% too narrow, by our tests."], "values": {"refractive_index_at_long_wavelengths": 1.67, "electronic_permittivity": 2.79, "refractive_index_at_589_nm": 1.68, "refractive_index_at_589_nm_by_polarisation": {"along a": 1.67, "along b": 1.68, "along c": 1.68}, "birefringence_at_long_wavelengths": 0.017, "birefringence_at_589_nm": 0.018, "abbe_number": 110, "onset_of_direct_absorption_at_1_per_μm_eV": 9.56, "onset_above_band_gap_eV": 0.62, "onset_of_direct_absorption_at_10_per_μm_eV": 10.05, "direct_absorption_at_589_nm_per_μm": 0, "efficiency_of_an_ideal_solar_cell_0.5_μm_thick_by_direct_absorption_percent": 0.0}, "structure": {"cell": {"a": 10.817, "b": 6.512, "c": 5.138}, "sites": [["Mg", "4c", 0, 0.2305, 0.25], ["B", "8e", 0.2968, 0, 0], ["B", "8g", 0.1174, 0.8045, 0.25], ["O", "4c", 0, 0.9181, 0.25], ["O", "8g", 0.219, 0.9761, 0.25], ["O", "16h", 0.1282, 0.3181, 0.5202]], "relaxed_in": "r²SCAN", "starting_structure": "a calculated one from the Alexandria database"}, "ground_state": {"method": "r²SCAN", "program": "dft", "energy_above_hull_meV_per_atom": 21, "magnetic_order": "none"}, "notes_on_the_results": {"notes": ["Every transition is moved up by 1.26 eV, which makes the least direct gap 9.06 eV, as in HSE06. The band gap in HSE06 is 8.93 eV, and without phonons nothing is absorbed between the two.", "The transition across r²SCAN's least direct gap, at Γ, is forbidden or nearly so: its Kane energy 2|p|²/m is under 0.01 eV. The first transition at that point whose mean Kane energy is 1 eV or more lies 0.46 eV higher.", "Direct absorption that is under 1 per μm, but can still matter in a thick piece, begins at the least direct gap of 9.06 eV.", "Some polarisation reaches 1 per μm at 9.52 eV, and at 9.91 eV all of them do, a spread of 0.39 eV. By axis, it is first reached at 9.67 eV along a, 9.91 eV along b and 9.52 eV along c.", "Up to 16 eV, the mean ε₂, smoothed, has a peak of 4.9 at 14.5 eV.", "The remaining notes are on the crystal's structure and ground state.", "The crystal lies 21 meV per atom above another structure of this formula, one from the Materials Project in space group Pbca."]}, "run_times": {"this_property": ["HSE06 single point with band energies (24 atoms, 36 k-points, bands at 4 k-points): 19 s on 16 vCPUs (AMD EPYC).", "r²SCAN single point with independent-particle optics, 2 runs (24 atoms, 90 k-points): 14 s (1 k-point for the optics, 43 empty bands) and 3.6 min (59 empty bands) on 4 vCPUs (AMD EPYC).", "Together these used 20 vCPU-minutes."]}}